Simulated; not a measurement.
{"formula": "La2SnO2", "space_group": "I4/mmm", "property": "phonon spectrum", "method": {"name": "harmonic phonons by finite displacements in r²SCAN", "program": "Our DFT code for the forces and phonopy 4.13 for the interpolation, with our own scripts for the force constants and sums", "known_error": "In our tests of r²SCAN, 11 of 136 crystals with a measured structure had an imaginary mode, and in 7 crystals whose lowest mode was at 20i to 73i cm⁻¹, VASP's lay within 9 cm⁻¹ of it."}, "notes": ["The force constants are from frozen waves at 10 distinct wavevectors, on a superlattice that is at least 11 Å across.", "The electrons are smeared by 0.15 eV, which weakens any anomaly that comes from the Fermi surface.", "The zone's boundary is listed only where a wave doubles the cell.", "In a metal an imaginary mode can depend on the functional: in our test on a compound without moments, one of about 70i cm⁻¹ in r²SCAN was a real 75 in PBEsol.", "The k-points can move a metal's low modes far: in our tests a denser mesh raised one by half in one metal, and made a large imaginary one real in another.", "The dispersion's lines are in the reciprocal axes of the conventional cell, and run from Γ up to the wave that doubles the primitive cell. A point with * is interpolated, which is least sure for the lowest branches, and can make a real mode imaginary.", "A negative frequency is an imaginary one.", "Wavevectors q are in the reciprocal axes of the conventional cell.", "The values leave out spin–orbit coupling."], "caution": "Some of these results are doubtful; see the notes after them.", "values": {"has_imaginary_modes": true, "most_imaginary_frequency_cm-1": -78, "most_imaginary_at": "q = (1/2, 1/2, 0)", "highest_frequency_cm-1": 538, "optical_frequencies_at_gamma_cm-1": [65, 65, 96, 121, 121, 200, 292, 320, 320, 418, 450, 450], "frequencies_at_zone_boundary_cm-1": {"q = (1/2, 1/2, 0)": [-78, -78, 78, 119, 121, 129, 132, 207, 209, 280, 280, 290, 290, 535, 537], "q = (1/2, 0, 1/2)": [-61, 63, 81, 88, 93, 98, 98, 188, 191, 318, 320, 387, 387, 467, 468], "q = (0, 0, 1)": [34, 34, 55, 55, 58, 87, 122, 122, 197, 291, 320, 320, 445, 450, 450]}, "dispersion_cm-1": {"(ζ, 0, 0)": {"ζ = 0": [0, 0, 0, 65, 65, 96, 121, 121, 200, 292, 320, 320, 418, 450, 450], "ζ = 1/4*": [41, 43, 61, 84, 88, 91, 113, 157, 191, 294, 349, 369, 394, 429, 477], "ζ = 1/2": [-61, 63, 81, 87, 94, 98, 98, 188, 191, 317, 321, 387, 387, 466, 469], "ζ = 3/4*": [20, 71, 72, 73, 75, 94, 114, 160, 187, 294, 346, 385, 389, 428, 479], "ζ = 1": [34, 34, 55, 55, 58, 87, 122, 122, 197, 291, 320, 320, 445, 450, 450]}, "(ζ, ζ, 0)": {"ζ = 0": [0, 0, 0, 65, 65, 96, 121, 121, 200, 292, 320, 320, 418, 450, 450], "ζ = 1/8*": [28, 39, 60, 72, 82, 93, 125, 136, 194, 290, 317, 382, 388, 433, 475], "ζ = 1/4": [49, 56, 61, 87, 87, 112, 131, 168, 195, 285, 308, 343, 385, 479, 505], "ζ = 3/8*": [-52, -50, 80, 98, 111, 124, 133, 196, 205, 281, 297, 300, 322, 527, 528], "ζ = 1/2": [-78, -78, 78, 119, 121, 129, 132, 207, 209, 280, 280, 290, 290, 535, 537]}, "(0, 0, ζ)": {"ζ = 0": [0, 0, 0, 65, 65, 96, 121, 121, 200, 292, 320, 320, 418, 450, 450], "ζ = 1/4*": [11, 11, 21, 64, 64, 95, 121, 121, 199, 292, 320, 320, 422, 450, 450], "ζ = 1/2": [21, 21, 39, 61, 61, 93, 121, 121, 198, 291, 320, 320, 430, 450, 450], "ζ = 3/4*": [30, 30, 52, 57, 57, 89, 122, 122, 197, 291, 320, 320, 440, 450, 450], "ζ = 1": [34, 34, 55, 55, 58, 87, 122, 122, 197, 291, 320, 320, 445, 450, 450]}}, "density_of_states": {"bin_width_cm-1": 40, "percent_of_modes": [3, 13, 20, 7, 10, 2, 0, 12, 7, 5, 4, 4, 6, 2], "percent_imaginary": 5.1}, "mean_frequency_cm-1": null, "zero_point_energy_meV_per_atom": null, "vibrational_entropy_J_per_K_mol_atoms": null, "isochoric_heat_capacity_J_per_K_mol_atoms": null}, "structure": {"cell": {"a": 4.011, "c": 14.88}, "sites": [["La", "4e", 0, 0, 0.3334], ["Sn", "2a", 0, 0, 0], ["O", "4d", 0, 0.5, 0.25]], "relaxed_in": "r²SCAN", "starting_structure": "a calculated one from the Alexandria database"}, "ground_state": {"method": "r²SCAN", "program": "our DFT code", "energy_above_hull_meV_per_atom": 0, "magnetic_order": "none"}, "notes_on_the_results": {"notes": ["The imaginary modes weren't calculated again with more k-points, although too few can make one where the bands are steep.", "There are imaginary modes at 4 of the 10 wavevectors that were calculated. The lowest calculated mode is 78i cm⁻¹ at q = (1/2, 1/2, 0). It has 100% of its kinetic energy on Sn, and moves the atoms mostly perpendicular to c. Sn moves furthest. So the crystal, as calculated, would distort at 0 K, unless zero-point motion prevents it. Heat can make such a structure stable, which harmonic phonons can't show.", "The sums over the modes don't count as values, since they need every mode to be real. With every imaginary mode, which is 5.1% of all, taken as a real one of the same size, the sums over the zone give a mean frequency of 216 cm⁻¹, a zero-point energy of 40.2 meV per atom, and at 298 K an entropy of 32.8 and a heat capacity of 22.1 J/(K·mol of atoms). The lowest gap in the spectrum runs from 209 to 280 cm⁻¹.", "It's calculated as a metal, without LO–TO splitting, so if the real crystal has a gap, the top of each band of modes may be too low."]}, "run_times": {"this_property": ["Our DFT code, r²SCAN single point (5 atoms, 1,024 k-points): 17 s on 4 vCPUs (Intel Xeon).", "Our DFT code, r²SCAN single point, 35 runs: from 13 s (5 atoms, 1,024 k-points) to 2.8 min (20 atoms, 256 k-points) on 16 vCPUs, summing to 47 min.", "phonopy, phonon spectrum and thermal properties from given force constants (5 atoms): 2 s on 4 vCPUs (AMD EPYC).", "phonopy, phonon density of states from given force constants (5 atoms): 1 s on 4 vCPUs (AMD EPYC).", "phonopy, phonon dispersion from given force constants (5 atoms): 1 s on 4 vCPUs (AMD EPYC).", "Together these used 12 vCPU-hours."]}}